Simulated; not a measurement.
{"formula": "CaSc4O6", "space_group": "Cmcm", "property": "plasma frequency and Fermi velocity", "method": {"name": "r²SCAN", "program": "The DFT code and BoltzTraP2 26.3.1", "known_error": "In our tests on 28 metals, its plasma frequencies missed the measured ones by 13% in the median and were mostly too high, most of all in the magnets Fe and FeSn, at 1.7 and 2.6 times the measured."}, "notes": ["BoltzTraP2 interpolated the bands from 408 irreducible k-points. The sums over the Fermi surface are at 300 K, without spin–orbit coupling. The plasma frequency is Drude's, unscreened. All electrons are taken to have one mean free path λ, which isn't calculated. Correlations that make electrons heavier are left out."], "values": {"plasma_frequency_eV": 2.92, "rms_fermi_velocity_1e5_m_per_s": 3.42, "resistivity_times_mean_free_path_1e-16_ohm_m2": 21.4, "lowest_plasma_frequency_eV": 0.89, "highest_plasma_frequency_eV": 3.77, "resistivity_times_mean_free_path_along_best_axis_1e-16_ohm_m2": 13.7, "resistivity_times_mean_free_path_along_worst_axis_1e-16_ohm_m2": 156}, "structure": {"cell": {"a": 3.111, "b": 10.363, "c": 15.836}, "sites": [["Ca", "4c", 0, 0.1535, 0.25], ["Sc", "8f", 0, 0.0996, 0.6347], ["Sc", "8f", 0, 0.3634, 0.5438], ["O", "4a", 0, 0, 0], ["O", "4c", 0, 0.8162, 0.25], ["O", "8f", 0, 0.273, 0.0854], ["O", "8f", 0, 0.4627, 0.6586]], "relaxed_in": "r²SCAN", "starting_structure": "a calculated one from the Alexandria database"}, "ground_state": {"method": "r²SCAN", "program": "dft", "energy_above_hull_meV_per_atom": 50, "magnetic_order": "none"}, "notes_on_the_results": {"notes": ["The plasma frequency is 3.77 eV along a, 3.26 along b and 0.89 along c, with a root mean square of 2.92. On their own k-mesh, these sums have 0.32 states per eV and atom at the Fermi level.", "The resistivity times λ is 13.7 × 10⁻¹⁶ Ω m² along a, 16.5 along b and 156 along c, with a harmonic mean of 21.4."]}, "run_times": {"this_property": ["r²SCAN single point with band energies, 5 runs (22 atoms, 216 k-points): from 20 s (bands at 72 k-points) to 57 s (bands at 320 k-points) on 16 vCPUs (AMD EPYC), summing to 2.9 min.", "BoltzTraP2, band interpolation and Boltzmann transport, 3 runs (22 atoms, 6 bands): from 3 s (72 irreducible k-points) to 3 s (408 irreducible k-points) on 4 vCPUs (Intel Xeon), summing to 9 s.", "Together these used 46 vCPU-minutes."]}}